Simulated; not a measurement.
{"formula": "HfS2", "space_group": "P-3m1", "property": "point defect", "of": {"defect": "S vacancy"}, "method": {"name": "DD-RSH-CAM supercell at one k-point, with the atoms held where r²SCAN+rVV10 left them after a search in PBEsol, and corrected for its size", "program": "VASP 6.6.1, with our DFT code for the band gap and the permittivities, and pydefect 0.10.1 for the correction", "known_error": "Seven anion vacancies' levels were 0.2 eV from measured ones on average."}, "notes": ["Charges from +2 to 0 were calculated, in a supercell of 54 atoms whose images lie 10.9 Å apart. There, at one mean-value k-point, away from Γ, VASP relaxed five defect structures with PBEsol, and then, with r²SCAN+rVV10, the best at each charge that the defect held. A relaxation stops, often at its first step in the second functional, once it is predicted to gain under 4 meV more in the first or 8 meV in the second, and that gain is counted. One that runs out of steps may have up to 50 meV left. The size correction (after Kumagai and Oba) uses a static permittivity of 5 to 36 by axis.", "VASP then ran DD-RSH-CAM on three of the defect's structures and on the perfect cell, with the atoms held. Those are the states that were stable in r²SCAN or might become so, and the hybrid hasn't tested any other charge. The valence-band top is the perfect cell's highest level, moved by r²SCAN's step from its k-point to the true top, and the gap of 2.1 eV is DD-RSH-CAM's by our DFT code. These values leave out spin–orbit coupling, which hardly changes the ground state's gap. DD-RSH-CAM's share of exact exchange falls from 100% at short range to 13% at long range, which is the inverse of the crystal's electronic permittivity, and is half way between at 0.4 Å. Where a band edge is made of d levels whose shell isn't full, DD-RSH-CAM's gap can be far too wide: by 1 to 3 eV in the monoxides from MnO to NiO (Liu et al., 2020, J. Phys.: Condens. Matter 32, 015502). In our tests it is 0.7 eV too wide in TiO₂, whose shell is empty, and in LiCoO₂, whose cobalt has no moment, it is 6.5 eV where HSE06 gives 4.2.", "The remaining notes are on the crystal's structure and ground state.", "A crystal with this formula and space group has been made, but this one began from another, predicted structure, and needn't have the same arrangement of atoms.", "The gap in r²SCAN+rVV10 is typically 20 to 30% too narrow, by our tests."], "caution": "Some of these results are doubtful; see the notes after them.", "values": {"host_band_gap_eV": 2.08, "stable_charges": [2, 1, 0], "further_charges_may_be_stable": true, "transition_levels": [{"charges": "+2/+1", "above_valence_band_eV": null, "below_conduction_band_eV": null}, {"charges": "+1/0", "above_valence_band_eV": null, "below_conduction_band_eV": null}]}, "structure": {"cell": {"a": 3.63, "c": 5.88}, "sites": [["Hf", "1a", 0, 0, 0], ["S", "2d", "1/3", "2/3", 0.2446]], "relaxed_in": "r²SCAN+rVV10", "starting_structure": "a guess, made by putting other elements into another crystal's structure, and relaxing or resizing it with learned potentials"}, "ground_state": {"method": "r²SCAN+rVV10", "program": "our DFT code", "energy_above_hull_meV_per_atom": 0, "magnetic_order": "none"}, "notes_on_the_results": {"notes": ["A carrier that is widely spread in r²SCAN isn't shown to be localised in the hybrid. In so small a cell its exchange with itself and the size correction then make its level too deep, so that isn't settled.", "As the Fermi level rises through the gap, the defect's charge goes from +2 to +1, then 0. (+2/+1) isn't settled, and came out 1.38 eV above the valence-band top and 0.70 eV below the conduction-band bottom. (+1/0) isn't settled: at a charge of 0, a further electron may well be held like the one before it, but this method can't show by how much. It isn't known whether the defect can turn negative.", "Counting from the valence-band top, the study from r²SCAN+rVV10's energies, in HSE06's gap of 1.9 eV, has (+2/+1) at 1.48 eV; (+1/0) not settled. That puts (+2/+1) 0.38 eV below HSE06's conduction-band bottom.", "At a charge of +2, its 3 nearest Hf (at first 2.54 Å away) move about 0.3 Å outwards. At a charge of +1, with one unpaired electron and 75% of the atoms' spin on six Hf, its 3 nearest Hf (at first 2.54 Å away) move about 0.3 Å outwards.", "In DD-RSH-CAM some of the charge is in a band at a charge of 0, so that state is left out.", "These further numbers aren't settled. A state at a charge of 0 isn't counted, since some of the charge is in a band. If it is counted, then by DD-RSH-CAM's own states, at +2, +1 and 0, (+1/0) lies 0.34 eV below the conduction-band bottom. The energy of so spread an electron depends on the cell. At its one k-point, the perfect crystal's lowest empty level lies 0.20 eV above the conduction-band bottom, and the electron gains up to 0.23 eV by exchange with itself.", "The remaining notes are on the crystal's structure and ground state.", "The crystal's relaxation began in space group P-3m1 with 9 atoms in the primitive cell, and ended within 0.03 Å of a smaller cell in that group.", "Only estimates put some other structures of this formula higher, so one may still be lower. They rest on stored DFT results in our DFT code's r²SCAN, shifted by a fit to the scale of our DFT code's r²SCAN+rVV10. Only the shift depends on structures that a learned potential relaxed."]}, "run_times": {"this_property": ["Our DFT code, r²SCAN DFPT permittivity and Born charges with their ground state (3 atoms, 288 k-points, further k-points of its own for the field's response): 17 s on 4 vCPUs (AMD EPYC).", "Our DFT code, RPA@r²SCAN dielectric matrix at one q-point with its ground state (3 atoms, 9 k-points, 602 empty bands, 150 eV screening cutoff): 5 s on 4 vCPUs (AMD EPYC).", "Our DFT code, DD-RSH-CAM single point (3 atoms, 288 k-points): 20 s on 16 vCPUs (AMD EPYC).", "Our DFT code, DD-RSH-CAM's screened stand-in single point with band energies (3 atoms, 288 k-points, bands at 5 k-points): 48 s on 16 vCPUs (AMD EPYC).", "Our DFT code, r²SCAN single point, 2 runs (3 atoms): 4 s (196 k-points) and 5 s (700 k-points) on 4 vCPUs (AMD EPYC).", "Our DFT code, r²SCAN single point with band energies, 3 runs (3 atoms): from 6 s (196 k-points, bands at 119 k-points) to 6 s (320 k-points, bands at 4 k-points) on 4 vCPUs (AMD EPYC), summing to 18 s.", "Our DFT code, HSE06 single point with band energies (3 atoms, 288 k-points, bands at 4 k-points): 49 s on 16 vCPUs (Intel Xeon).", "Our DFT code, r²SCAN DFPT Γ-point phonons, permittivity and Born charges with their ground state (3 atoms, 288 k-points, further k-points of its own for the field's response): 27 s on 4 vCPUs (AMD EPYC).", "pydefect, finite-size charge corrections, 9 runs: 2 to 3 s each on 4 vCPUs, summing to 26 s.", "Its runs, timed or not, include those on the perfect crystal, and the semilocal search for the defect's structures."]}}